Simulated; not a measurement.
{"formula": "BaMnO2At", "space_group": "Cmcm", "property": "Bader charges", "method": {"name": "r²SCAN+U+rVV10 (U = 1.7 eV on Mn), with Bader's analysis of the density", "program": "our DFT code", "known_error": "In our tests on over 100 crystals, our DFT code's and VASP's mean charges of an element differed by 0.01 e in the median, and by about 0.3 e at most, in perchlorates, where our DFT code's match a calculation with all the electrons."}, "notes": ["A Bader charge is not an oxidation state: in a salt it's usually smaller, and in an alloy it also counts how the atoms share the space.", "Our own script averages the atoms' charges, and gives any maximum of the density on a bond between two like atoms of a non-metal or metalloid to those atoms.", "The values leave out spin–orbit coupling.", "The remaining notes are on the crystal's structure and ground state.", "Nearly all the compounds of At from which the hull is built are copies of like elements' compounds, so a missing competing phase is likelier than usual.", "Spin–orbit coupling, left out unless a result names it, is strong in At. In our r²SCAN tests it raised four astatides' formation energies by 0.2 eV per At atom, lowered KAtF₄'s by as much, and narrowed the astatides' gaps by up to 0.9 eV.", "In our tests on oxides, the gap in r²SCAN with a U missed measured ones by 0.5 eV on average, and was about as often too wide as too narrow.", "With spin–orbit coupling a gap in r²SCAN+U+rVV10 is usually too narrow, so it needn't be nearer the real one than the gap without.", "r²SCAN+U+rVV10 can choose the wrong magnetic order, or give one to a crystal that really has none."], "structure": {"cell": {"a": 6.17, "b": 14.222, "c": 5.572}, "sites": [["Ba", "4c", 0, 0.1028, 0.25], ["Mn", "4c", 0, 0.495, 0.25], ["O", "8e", 0.2911, 0, 0], ["At", "4c", 0, 0.7355, 0.25]], "relaxed_in": "r²SCAN+U+rVV10 (U = 1.7 eV on Mn)", "starting_structure": "a guess, made by putting other elements into another crystal's structure, with its cell estimated from like compounds, by learned potentials and a fit to DFT's volumes"}, "values": {"mean_charges_e": {"Ba": 1.55, "Mn": 1.71, "O": -1.27, "At": -0.71}, "mean_basin_volumes_Å3": {"Ba": 25.9, "Mn": 11.7, "O": 16.0, "At": 52.7}}, "ground_state": {"method": "r²SCAN+U+rVV10", "program": "our DFT code", "energy_above_hull_meV_per_atom": 6, "magnetic_order": "antiferromagnetic"}, "run_times": {"this_property": ["Our DFT code, r²SCAN+U+rVV10 single point with Bader charges (10 atoms, 160 k-points, spin-polarised): 74 s on 16 vCPUs (Intel Xeon)."]}}